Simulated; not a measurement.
{"formula": "CrCoRuGa", "space_group": "F-43m", "property": "orbital make-up of the electronic states", "method": {"name": "r²SCAN, with Löwdin's projections of the states", "program": "our DFT code", "known_error": "In our tests on 61 crystals, our DFT code and VASP agreed within 0.05 eV on a centre and 1 point on a share nine times in ten, but another choice of orbitals often changes a share by 10 to 60% of itself, and typically moves a centre by 0.1 eV, or by 0.3 for an early metal's d and 0.7 for a metal's p."}, "notes": ["Our DFT code projects the states on free atoms' orbitals, made orthogonal by Löwdin's method, and our own script averages over energy, so counts and shares are approximate.", "A shell's centre is the mean energy of the middle 80% of its filled states, over all its element's atoms, and its marks are the means around their 10% and 90% points. Its count includes its share of the bonds, so a formally empty shell has one too.", "Energies are from the Fermi level, and states are counted down to −12 eV, or −17 for Cr 3d, Ga 4s and Ga 4p. A shell may have gaps between its marks, so its centre is a mean and needn't be a level. Weight in a distant band can pull a mark far out, and the centre too.", "Densities of states are of both spins, and are converged to about 5%, except beside narrow peaks and in dips. Those at the Fermi level are averaged over about 0.1 eV, so beside a steep edge they take in its tail.", "The rest of the states lies in shells that aren't named, such as most elements' outer s, or in no orbital, as between the atoms. Most metals' empty p shells aren't projected on, so their neighbours' counts and shares take in part of that weight.", "The remaining notes are on the crystal's structure and ground state.", "r²SCAN puts the magnetic metals Cr, Fe and Co too low in energy beside many of their compounds, so one that has been made can seem unstable, most of all where that element is among its competing phases.", "r²SCAN can give a metal moments that are too large, or that the real one lacks, and can choose the wrong order."], "caution": "Some of these results are doubtful; see the notes after them.", "values": {"filled_shells": {"Cr 3d": {"electrons_per_atom": 4.9, "centre_eV": -2.18, "lower_mark_eV": -4.7, "upper_mark_eV": -0.6}, "Co 3d": {"electrons_per_atom": 7.8, "centre_eV": -2.13, "lower_mark_eV": -3.9, "upper_mark_eV": -0.8}, "Ru 4d": {"electrons_per_atom": 7.4, "centre_eV": -2.86, "lower_mark_eV": -5.0, "upper_mark_eV": -1.1}, "Ga 4s": {"electrons_per_atom": 1.2, "centre_eV": -7.5, "lower_mark_eV": -9.2, "upper_mark_eV": -2.1}, "Ga 4p": {"electrons_per_atom": 2.4, "centre_eV": -3.9, "lower_mark_eV": -6.1, "upper_mark_eV": -1.1}}, "states_at_the_fermi_level_per_eV_per_atom": 0.076, "mean_states_per_eV_per_atom_in_ranges_from_the_fermi_level": {"−1.5 to 0 eV": 1.03, "−0.3 to 0 eV": 0.058, "0 to 0.3 eV": 0.6, "0 to 1.5 eV": 0.7}, "shares_at_the_fermi_level_percent": {"Cr 3d": 44, "Co 3d": 26, "Ru 4d": 20, "Ga 4p": 5, "Ga 4s": 1, "the rest": 3}, "states_at_the_fermi_level_per_eV_per_atom_of_its_element": {"Cr 3d": 0.13, "Co 3d": 0.08, "Ru 4d": 0.061, "Ga 4s": 0.004, "Ga 4p": 0.017}}, "structure": {"cell": {"a": 5.857}, "sites": [["Cr", "4a", 0, 0, 0], ["Co", "4c", 0.25, 0.25, 0.25], ["Ru", "4d", 0.75, 0.75, 0.75], ["Ga", "4b", 0.5, 0.5, 0.5]], "relaxed_in": "r²SCAN", "starting_structure": "a calculated one from the Open Quantum Materials Database"}, "ground_state": {"method": "r²SCAN", "program": "our DFT code", "energy_above_hull_meV_per_atom": 36, "magnetic_order": "antiferromagnetic"}, "notes_on_the_results": {"notes": ["Averaged over about 0.1 eV, the curve that gives the ranges' means has 0.217 at its own Fermi level, so the figures at the Fermi level depend much on how the states are smeared and sampled.", "Within 1.5 eV of the Fermi level the density of states, per eV and atom and averaged over about 0.1 eV, is highest (1.70) at −1.25 eV. Within 1.5 eV of the Fermi level it is lowest (0.055) at −0.10 eV.", "The remaining notes are on the crystal's structure and ground state.", "In its magnetic order, a distortion shifts atoms by up to 0.02 Å, which is averaged out in the structure that is given."]}, "run_times": {"this_property": ["Our DFT code, r²SCAN single point with density of states (8 atoms, 10×10×10 k-mesh, 19×19×19 k-mesh for the density of states, spin-polarised): 64 s on 16 vCPUs (AMD EPYC)."]}}